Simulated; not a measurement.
{"title": "Selective deposition: a molecule's loss from a full layer of AcOH [acetic acid] on bare Cu(111), by H₂ [hydrogen]", "notation": "A star marks what is bound to the surface. Where an atom or a bond is called the face's, it may be the layer's.", "scope": "Only a few sorts of loss were searched, and “the by-product” is whatever leaves the layer. The co-reactant has to react within the layer. Any that splits elsewhere on the metal and diffuses in is left out. No other isomer of what leaves was searched.", "series": [{"series": "Selective deposition: a molecule's loss from a layer of AcOH [acetic acid] on each surface, by H₂ [hydrogen]", "what_changes": "the surface"}, {"series": "Selective deposition: a molecule's loss from a layer of each inhibitor on bare Cu(111), by H₂ [hydrogen]", "what_changes": "the inhibitor"}, {"series": "Selective deposition: a molecule's loss from a layer of AcOH [acetic acid] on bare Cu(111), by each co-reactant", "what_changes": "the co-reactant"}], "method": {"slab": "The slab was cut from the bulk crystal, with 4 atomic layers. The lowest 2 are held at the bulk's places. Its pattern was then repeated in a wider cell. It carries a layer of C₂H₃O₂ from AcOH, held by O–Cu bonds (AcOH → C₂H₃O₂* + ½ H₂), with 10 in the cell, or 6.7 per nm². Learned potentials proposed that packing, and it's full by our own criterion. For each sort of loss up to three molecules were tried, from the half that the potential finds better held (or the nearest pairs, for a disulfide), and the easiest is given. A weaker one may go sooner, and the last ones later. For this record DFT relaxed all but the 54 held atoms of the slab's 178 (Cu₁₀₈C₂₀H₃₀O₂₀), in a periodic cell of 13.08 by 13.08 Å at 120° (1.48 nm²) that is 27.5 Å high.", "dft": "Plane-wave PAW DFT, with a cutoff of 540 eV (around which the plane waves fade out), a 2×2 mesh of k-points shifted from Γ by 0.5 and 0.5 of a step, Gaussian smearing of 0.2 eV and a dipole correction. Each gas is one molecule in a box, at the same cutoff. Structures were converged on r²SCAN+rVV10's own forces, to 0.03 eV/Å unless a doubt says otherwise, by our optimiser, in which a learned potential only chooses the next point. Each energy is then a single point with a search for lower electronic states, magnetic ones included. The values in optB88-vdW, rev-vdW-DF2 and RPBE are such single points on r²SCAN+rVV10's structures, and not those methods' own minima or saddles. RPBE has no dispersion term, so can put a state that dispersion binds, as it does a large adsorbed molecule, far too high.", "search_for_poses": "The bound state is the lowest unreacted one that the searches for reactions met, so only places near the reacting sites were tried.", "search_for_reactions": "The sorts of reaction were chosen by rule, from the molecule's groups and the face's sites. Each was searched with the potential PET-MAD (PET-MAD-S 1.6, learned from r²SCAN without spin), with D3(BJ) added, from many docked starts at a few sites of each kind, by climbing from half-made bonds and by driving them. DFT followed the likeliest paths of the likeliest sorts, going by their tops and by how firmly their products are held. A product is its own path's, and a lower one may lie at another site. A saddle has a negative curvature in DFT, and was followed down on both sides. No barrier was searched for between the gas, the bound state and a path's own start. A lower path, or another reaction altogether, may exist.", "warnings": "The optimiser's points go through the program's interface for dynamics, which can warn of a trajectory's energy whenever the search jumps to an unrelated structure. A real change of electronic state at a given structure shows against its single point, and is then listed as a doubt.", "states": "All of these are r²SCAN+rVV10's, unless a key names another method. An atom's number is its place in the cell, and a bonded neighbour is any atom within about 1.3 times the sum of the covalent radii, which at a saddle can be a mere contact. Energies count from the surface before the step, with any arriving gas far away. An imaginary wavenumber is from DFT's curvature along a direction that the optimiser's model gave, so its size is a lower limit. Where a molecule has no bound empty level, its LUMO is a state of its box. The dipole is the whole cell's, and is positive where its positive end is on top. Lists of vibrations hold the other atoms still, and so can give a smaller imaginary one. Positions are those of the molecule and the atoms that hold it, with the vacuum along +z."}, "known_errors": ["This method's transition states missed our check against measurements: r²SCAN+rVV10 put 18 of 19, mostly of small molecules on silicon and metals, lower against the gas than experiments do, and was off by 0.38 eV on average (76% of their mean size, or 3.7 decades in a rate at 250 °C), and rev-vdW-DF2 by 0.30 eV (59%). A second check judged r²SCAN+rVV10's mean errors by pass marks that we fixed beforehand. Its measurements are mostly of small molecules, and its desorptions mostly of weakly bound ones, near 200 K. The 55 free-energy barriers to desorption from metals were 22% off, mostly too high, which passes, but is no better than guessing one value for all (rev-vdW-DF2 was 30% off, mostly too low, and misses). Without Au and Ag r²SCAN+rVV10's error is 32%, which would miss. The 31 on bare oxides and graphite were 18% off, which passes (rev-vdW-DF2 was 29% off, and misses). The 20 prefactors of desorption were 1.5 decades off, mostly too high, which only just passes, but is no better than guessing one value for all. The 16 free-energy barriers to a first reaction on metals were 26% off, mostly too low, which misses (rev-vdW-DF2 was 26% off, mostly too low, and misses). The 14 free-energy barriers to a layer's decomposition on metals were 51% off, mostly too high, which misses, and is no better than guessing one value for all (rev-vdW-DF2 was 50% off, and misses). The worst was four times too high, in a perfect layer that left its fragments no free site, and 3 more layers gave no value. The 10 chances that a precursor reacts at a collision were 4.2 decades off, too high in 8, which misses, and is no better than guessing one value for all (rev-vdW-DF2 was 4.0 decades off, too high in 8, and misses). About half of those references are our estimates from the dose that saturates a face, whereas the calculation is for its best site. The 12 chances that H₂ or CH₄ reacts at a collision with a metal were 1.6 decades off, too high in 12, which passes (rev-vdW-DF2 was 1.0 decades off, too high in 10, and passes). The 43 full layers' densities were 27% off, which misses. On metals the outcome was right for 42 of 43 molecules that react on heating, and 18 of 27 that leave whole, which misses. Another 5 of its slowest cases hadn't ended. No rate was checked for a precursor of Mo, Ru or Hf, on a native oxide, or for any precursor on a layer.", "Outside the rates, energies are electronic ones, extrapolated to no smearing, with no zero-point, thermal or entropy terms and no spin–orbit coupling. They hold for this slab and coverage, and the slab's size wasn't varied for this case.", "The layer is one small, perfect patch, and its neighbours' rearranging adds noise to every energy. A molecule beside a gap, a step or an earlier loss may go much sooner. One that has made further bonds to the face or to its neighbours, which this layer leaves out, may go much later.", "These are calculated steps on ideal slabs, and no forecast of whether or where a film grows, even where the methods agree. A rule that we built on such steps called 22 of 50 published cases of selective deposition rightly (44%), where always saying “no selectivity” gets 25."], "binding": {"value": {"quantity": "adsorption energy, which is negative where it binds. With its sign turned it's the barrier to desorption, if none lies in the way of adsorption", "eV": {"r²SCAN+rVV10": -0.04, "optB88-vdW": -0.05, "rev-vdW-DF2": -0.01, "RPBE": 0.28}, "agreement": "The slab's 3 methods with dispersion agree on the sign, and span 0.04 eV, about a value near zero. RPBE, without dispersion, has the opposite sign to r²SCAN+rVV10."}, "held_by": "no bond or hydrogen bond, going by distances", "shortest_distances_Å": {"its H to the face's O": 2.52}, "states": {"the surface alone": {"bonded_neighbours_Å": {"O174": "C173 1.26, Cu95 2.01", "H177": "C172 1.09"}, "bader_charges_e": {"O174": -1.22, "H177": 0.01}, "work_function_eV": 3.41, "dipole_e_Å": 1.24}, "the free molecule": {"bonded_neighbours_Å": {"H179": "H180 0.74", "H180": "H179 0.74"}, "bader_charges_e": {"H179": 0.0, "H180": 0.0}, "homo_lumo_gap_eV": {"r²SCAN+rVV10": 10.91}}, "the bound molecule": {"bonded_neighbours_Å": {"O174": "C173 1.26, Cu95 2.02", "H177": "C172 1.08", "H179": "H180 0.75", "H180": "H179 0.75"}, "bader_charges_e": {"O174": -1.22, "H177": 0.02, "H179": 0.07, "H180": -0.07, "sum over the atoms from the gas": 0.0}, "work_function_eV": 3.48, "dipole_e_Å": 1.19}}, "vibrations": {"method": "r²SCAN+rVV10, harmonic, with imaginary wavenumbers written as negative", "moving_atoms": "H2", "zero_point_energy_less_the_reactants_eV": 0.1, "wavenumbers_per_cm": [4346, 413, 398, 358, 259, 191]}, "positions_Å": "Cu95 -3.62 8.74 12.21; C172 -4.07 6.70 15.98; C173 -4.32 7.26 14.60; O174 -3.44 8.00 14.08; H177 -3.35 7.30 16.52; H179 -2.84 9.52 16.00; H180 -2.82 9.56 16.74"}, "reactions": [{"sort": "the group's replacement by the co-reactant", "equation": "C₂H₃O₂* + H₂ → AcOH + H*", "reacting_bonds": {"where_the_path's_search_began": "at a Cu atom bonded to nine Cu and one O, for the second molecule that was tried", "bonds_to_form": ["H180–O160"], "bonds_to_break": ["H179–H180"], "pairs_that_the_search_drew_together": ["H179–Cu87"], "bonds_free_to_break_or_stay": ["O160–Cu87", "O161–Cu84"]}, "outcome": "One saddle was found on the path. The product has a lower form, which a learned potential found and DFT relaxed, and the way to it wasn't calculated.", "doubts": ["Some of these results are doubtful; see the notes after them."], "values": [{"quantity": "barrier, from the bound molecule to the highest saddle", "eV": {"r²SCAN+rVV10": 0.73, "optB88-vdW": 0.82, "rev-vdW-DF2": 0.75, "RPBE": 0.79}, "agreement": "The slab's 3 methods with dispersion span 0.09 eV, or 12% of r²SCAN+rVV10's value."}, {"quantity": "energy of the highest saddle, from the reactants apart", "eV": {"r²SCAN+rVV10": 0.69, "optB88-vdW": 0.78, "rev-vdW-DF2": 0.73, "RPBE": 1.07}, "agreement": "The slab's 3 methods with dispersion agree on the sign, and span 0.09 eV, or 13% of r²SCAN+rVV10's value. RPBE, without dispersion, has the same sign as r²SCAN+rVV10."}, {"quantity": "reaction energy with all the products on the surface, from the reactants apart", "eV": {"r²SCAN+rVV10": 0.13, "optB88-vdW": 0.2, "rev-vdW-DF2": 0.15, "RPBE": 0.28}, "agreement": "The slab's 3 methods with dispersion agree on the sign, and span 0.07 eV, or 54% of r²SCAN+rVV10's value. RPBE, without dispersion, has the same sign as r²SCAN+rVV10."}, {"quantity": "reaction energy with the by-product in the gas, from the reactants apart", "eV": {"r²SCAN+rVV10": 0.86, "optB88-vdW": 0.94, "rev-vdW-DF2": 0.68, "RPBE": -0.55}, "agreement": "The slab's 3 methods with dispersion agree on the sign, and span 0.26 eV, or 30% of r²SCAN+rVV10's value. RPBE, without dispersion, has the opposite sign to r²SCAN+rVV10."}, {"quantity": "the same, with the product in its settled form", "eV": {"r²SCAN+rVV10": 0.64, "optB88-vdW": 0.72, "rev-vdW-DF2": 0.46, "RPBE": -0.89}, "agreement": "The slab's 3 methods with dispersion agree on the sign, and span 0.26 eV, or 41% of r²SCAN+rVV10's value. RPBE, without dispersion, has the opposite sign to r²SCAN+rVV10."}, {"quantity": "desorption energy of the by-product, which includes the surface's relaxation afterwards, with no barrier searched for", "eV": {"r²SCAN+rVV10": 0.73, "optB88-vdW": 0.74, "rev-vdW-DF2": 0.53, "RPBE": -0.83}, "agreement": "The slab's 3 methods with dispersion agree on the sign, and span 0.21 eV, or 29% of r²SCAN+rVV10's value. RPBE, without dispersion, has the opposite sign to r²SCAN+rVV10."}], "states": [{"state": "the path's start", "is": "a minimum", "energy_eV": 0.47, "lengths_Å": {"H180–O160": 2.97, "H179–H180": 0.77, "H179–Cu87": 2.01, "O160–Cu87": 4.28, "O161–Cu84": 2.02}, "other_bonds_since_the_reactants": "Cu85–O161 and Cu99–O175 formed, and Cu89–O119 parted"}, {"state": "the saddle", "is": "a saddle", "energy_eV": 0.69, "lengths_Å": {"H180–O160": 1.45, "H179–H180": 0.88, "H179–Cu87": 1.68, "O160–Cu87": 3.41, "O161–Cu84": 2.09}, "angles_deg": {"H179–H180–O160": 169, "Cu87–O160–H180": 23}, "imaginary_wavenumber_per_cm": 379, "bonded_neighbours_Å": {"Cu84": "O161 2.09, 9 Cu at 2.47 to 2.58", "Cu87": "H179 1.68, 9 Cu at 2.44 to 2.58", "O160": "C159 1.25", "O161": "C159 1.29, Cu84 2.09, Cu85 2.12", "H179": "H180 0.88, Cu87 1.68", "H180": "H179 0.88"}, "bader_charges_e": {"Cu84": 0.2, "Cu87": 0.14, "O160": -1.21, "O161": -1.25, "H179": -0.25, "H180": 0.3}, "work_function_eV": 3.52, "dipole_e_Å": 1.15, "other_bonds_since_the_reactants": "Cu85–O161 formed"}, {"state": "the path's end", "is": "a minimum", "energy_eV": 0.13, "lengths_Å": {"H180–O160": 0.99, "H179–H180": 1.7, "H179–Cu87": 1.64, "O160–Cu87": 3.44, "O161–Cu84": 2.51}, "bonded_neighbours_Å": {"Cu84": "9 Cu at 2.44 to 2.54", "Cu87": "H179 1.64, 9 Cu at 2.43 to 2.55", "O160": "H180 0.99, C159 1.32", "O161": "C159 1.23, Cu85 2.20", "H179": "Cu87 1.64, Cu88 1.67, Cu92 1.83", "H180": "O160 0.99"}, "bader_charges_e": {"Cu84": 0.1, "Cu87": 0.13, "O160": -1.19, "O161": -1.25, "H179": -0.33, "H180": 0.6}, "work_function_eV": 3.32, "dipole_e_Å": 1.32, "other_bonds_since_the_reactants": "Cu85–O161, Cu88–H179 and Cu92–H179 formed"}, {"state": "the surface after the step", "is": "a minimum", "lengths_Å": {"H179–Cu87": 1.67}, "bonded_neighbours_Å": {"Cu84": "9 Cu at 2.44 to 2.52", "Cu87": "H179 1.67, 9 Cu at 2.45 to 2.60", "H179": "Cu87 1.67, Cu88 1.70, Cu92 1.79"}, "bader_charges_e": {"Cu84": 0.04, "Cu87": 0.14, "H179": -0.29}, "work_function_eV": 3.44, "dipole_e_Å": 1.23, "other_bonds_since_the_reactants": "Cu88–H179, Cu92–H179, Cu97–O167 and Cu99–O174 formed"}, {"state": "the leaving gas", "is": "a molecule of C₂H₄O₂", "lengths_Å": {"H180–O160": 0.97}, "bonded_neighbours_Å": {"O160": "H180 0.97, C159 1.36", "O161": "C159 1.20", "H180": "O160 0.97"}, "bader_charges_e": {"O160": -1.15, "O161": -1.23, "H180": 0.59}, "homo_lumo_gap_eV": {"r²SCAN+rVV10": 6.05}}, {"state": "the settled product", "bonded_neighbours_Å": {"Cu84": "H179 1.73, 9 Cu at 2.43 to 2.53", "Cu87": "H179 1.76, 9 Cu at 2.44 to 2.55", "H179": "Cu85 1.69, Cu84 1.73, Cu87 1.76"}, "bader_charges_e": {"Cu84": 0.14, "Cu87": 0.15, "H179": -0.3}, "work_function_eV": 3.43, "dipole_e_Å": 1.23}], "vibrations_at_its_top": {"method": "r²SCAN+rVV10, harmonic, with imaginary wavenumbers written as negative", "moving_atoms": "C2H5O2", "zero_point_energy_less_the_reactants_eV": 0.09, "wavenumbers_per_cm": [3156, 3117, 3039, 2376, 1528, 1480, 1448, 1387, 1364, 1340, 1054, 1039, 951, 934, 820, 638, 593, 492, 482, 213, 181, 173, 163, 140, 111, 103, -375]}, "positions_Å": {"the saddle": "Cu84 0.71 3.76 12.14; Cu85 2.87 5.01 12.16; Cu87 2.96 2.49 12.08; C158 0.83 4.07 16.02; C159 1.91 4.08 14.99; O160 3.04 3.64 15.29; O161 1.64 4.57 13.83; H162 -0.15 4.02 15.55; H163 0.91 4.98 16.61; H164 0.98 3.22 16.69; H179 3.93 2.54 13.46; H180 3.54 3.02 14.08", "the surface after the step": "Cu84 0.75 3.77 12.06; Cu87 2.92 2.54 12.10; Cu88 5.06 3.73 12.13; Cu92 5.06 1.27 12.20; H179 4.25 2.59 13.09"}, "notes_on_the_results": {"doubts": ["The path's start lies 0.50 eV above the adsorbed complex. No path up to it was converged, so a higher saddle may lie there.", "By the path's start, Cu99–O175 formed too. The energies include that.", "By the surface after the step, Cu99–O174 formed too. The energies include that."]}}], "rates": {"about": "Rates are by transition-state theory, from each named method's energies on r²SCAN+rVV10's structures, with a value for each temperature. The spread is the range of the methods' logarithms. rev-vdW-DF2 and optB88-vdW are close kin, so their agreement shows little. Gases are ideal, with their translation, rigid rotation, symmetry number and spin. Calculated vibrations are r²SCAN+rVV10's harmonic ones, of the whole molecule and of the surface's light atoms that it engages. A small imaginary one counts as real, and any under 50 cm⁻¹ is raised to that. Every site is taken to cover 0.2 nm², to match the calculated one, to ignore its neighbours and to trap each molecule that strikes it while it's empty. Desorption follows from that by detailed balance. “At once” marks a constant over kT/h, about 10¹³ s⁻¹, where this theory fails and no spread is given. A reaction's rate is how fast an unreacted site is converted for good, if that were its only reaction. A layer's group that leaves as a molecule counts as lost only once it's in the gas. The rate includes the wait for a molecule, so it can't exceed the collisions, and methods that all reach that limit may still differ on the barrier. Tunnelling, other conformers and a weakly bound molecule's free gliding are left out, so the spread isn't the whole error. These are single steps on an ideal face, and not rates of growth.", "celsius": [150, 250, 350, 450], "gas_pressure_Pa": 10, "log10_collisions_with_a_site_per_second": [5.3, 5.2, 5.2, 5.1], "the_whole_molecule": {"vibrations": "calculated", "entropy_of_adsorption_J_per_mol_K_at_250_C_and_1_bar": -97, "desorption": {"log10_rate_constant_per_second": {"r²SCAN+rVV10": ["at once", "at once", "at once", "at once"], "rev-vdW-DF2": ["at once", "at once", "at once", "at once"], "optB88-vdW": ["at once", "at once", "at once", "at once"]}}, "log10_share_of_sites_taken_if_it_did_not_react": {"r²SCAN+rVV10": [-9.6, -9.5, -9.4, -9.3], "rev-vdW-DF2": [-9.8, -9.7, -9.6, -9.5], "optB88-vdW": [-9.5, -9.4, -9.3, -9.3], "spread": [0.3, 0.3, 0.3, 0.2]}}, "reactions": [{"equation": "C₂H₃O₂* + H₂ → AcOH + H*", "vibrations": "calculated", "over_its_transition_state_from_the_bound_molecule": {"log10_prefactor_per_second_at_250_C": 11.6, "arrhenius_activation_energy_eV_at_250_C": {"r²SCAN+rVV10": 0.68, "rev-vdW-DF2": 0.7, "optB88-vdW": 0.77}, "log10_rate_constant_per_second": {"r²SCAN+rVV10": [3.6, 5.1, 6.2, 6.9], "rev-vdW-DF2": [3.3, 4.9, 6.0, 6.8], "optB88-vdW": [2.4, 4.2, 5.4, 6.2], "spread": [1.2, 0.9, 0.8, 0.7]}}, "log10_reverse_rate_constant_per_second": {"r²SCAN+rVV10": [7.2, 8.3, 9.0, 9.5], "rev-vdW-DF2": [6.9, 8.0, 8.8, 9.3], "optB88-vdW": [7.1, 8.2, 8.9, 9.4], "spread": [0.3, 0.3, 0.2, 0.2]}, "desorption_of_its_by_product": {"log10_prefactor_per_second_at_250_C": 17.5, "arrhenius_activation_energy_eV_at_250_C": {"r²SCAN+rVV10": 0.63, "optB88-vdW": 0.64}, "log10_rate_constant_per_second": {"r²SCAN+rVV10": [10.0, 11.4, 12.4, 13.1], "rev-vdW-DF2": [12.3, "at once", "at once", "at once"], "optB88-vdW": [9.8, 11.3, 12.3, 13.0], "spread": [2.5, null, null, null]}}, "log10_chance_that_a_colliding_molecule_reacts_before_it_leaves": {"r²SCAN+rVV10": [-11.3, -9.6, -8.4, -7.6], "rev-vdW-DF2": [-11.8, -10.0, -8.8, -7.9], "optB88-vdW": [-12.3, -10.4, -9.1, -8.2], "spread": [1.0, 0.8, 0.7, 0.6]}, "log10_rate_per_site_per_second": {"r²SCAN+rVV10": [-6.0, -4.4, -3.3, -2.4], "rev-vdW-DF2": [-6.5, -4.8, -3.6, -2.8], "optB88-vdW": [-7.1, -5.2, -4.0, -3.1], "spread": [1.1, 0.8, 0.7, 0.7]}}]}, "run_times": ["r²SCAN+rVV10 relaxation, with the learned potential PET-MAD choosing the steps, 6 runs (172 to 180 atoms): 198 to 955 s each on 16 vCPUs (AMD EPYC).", "r²SCAN+rVV10 single point, with a search for lower electronic states, 9 runs (172 to 180 atoms): 1,531 to 2,809 s each on 16 vCPUs (AMD EPYC, Intel Xeon).", "r²SCAN+rVV10 relaxation of a molecule in the DFT code, with the learned potential PET-MAD choosing the steps, 2 runs (2 to 8 atoms): 13 to 51 s each on 8 vCPUs (AMD EPYC, Intel Xeon).", "r²SCAN+rVV10 single point of a molecule in the DFT code, with a search for lower electronic states, 2 runs (2 to 8 atoms): 18 to 56 s each on 8 vCPUs (AMD EPYC, Intel Xeon).", "search for the step's paths with the learned potential PET-MAD and D3(BJ) (180 atoms): 3,293 s on 32 vCPUs (AMD EPYC).", "r²SCAN+rVV10 search for saddles and their ends in the DFT code, with the learned potential PET-MAD choosing the steps (180 atoms): 6,284 s on 16 vCPUs (AMD EPYC).", "anneals by molecular dynamics, and relaxations with a learned potential, and not DFT (172 atoms): 65 s on one shared H100.", "rev-vdW-DF2 single point, with a search for lower electronic states, 2 runs (172 to 178 atoms): 856 to 975 s each on 16 vCPUs (AMD EPYC).", "optB88-vdW single point, with a search for lower electronic states, 2 runs (172 to 178 atoms): 544 to 799 s each on 16 vCPUs (AMD EPYC).", "RPBE single point, with a search for lower electronic states, 2 runs (172 to 178 atoms): 1,071 to 1,147 s each on 16 vCPUs (AMD EPYC).", "rev-vdW-DF2 single point of a molecule in the DFT code, with a search for lower electronic states, 2 runs (2 to 8 atoms): 10 to 39 s each on 8 vCPUs (AMD EPYC, Intel Xeon).", "optB88-vdW single point of a molecule in the DFT code, with a search for lower electronic states, 2 runs (2 to 8 atoms): 10 to 44 s each on 8 vCPUs (AMD EPYC, Intel Xeon).", "RPBE single point of a molecule in the DFT code, with a search for lower electronic states, 2 runs (2 to 8 atoms): 6 to 22 s each on 8 vCPUs (AMD EPYC, Intel Xeon).", "rev-vdW-DF2 single points on 4 structures in the DFT code, with a search for lower electronic states (180 atoms): 3,393 s on 16 vCPUs (AMD EPYC).", "optB88-vdW single points on 4 structures in the DFT code, with a search for lower electronic states (180 atoms): 3,515 s on 16 vCPUs (AMD EPYC).", "RPBE single points on 4 structures in the DFT code, with a search for lower electronic states (180 atoms): 3,446 s on 16 vCPUs (AMD EPYC).", "r²SCAN+rVV10 force constants by finite differences in the DFT code, 5 runs (172 to 180 atoms): 624 to 4,566 s each on 16 vCPUs (AMD EPYC, Intel Xeon).", "r²SCAN+rVV10 force constants by finite differences in the DFT code, 2 runs (2 to 8 atoms): 25 to 442 s each on 8 vCPUs (AMD EPYC, Intel Xeon)."]}